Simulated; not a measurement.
{"series": "The ions of FeClₙ, in the gas", "what_changes": "the number of Cl ligands, n", "about": "These values are gathered from the members' own records, and the series may have further members that aren't given here. A pair of members is compared in the methods that have both. The methods disagree on it if two put it in opposite orders, each by more than any stated margin, and it's otherwise too close to tell if one is within that margin. Signs are counted likewise. A percentage is null where the mean size is within the margin. Agreement between methods doesn't show that they're right.", "quantities": [{"quantity": "the vertical ionisation energy, in eV", "methods_and_checks": ["Single points in PySCF, in a triple-zeta basis with diffuse functions (quadruple zeta for CCSD(T)), on ωB97X-D3(BJ) structures, with a shared spin–orbit shift and, unless the value is vertical, zero-point energy. A member may never have been made. The check that follows covers only the members that are marked as within it. On 24 measured vertical ionisation energies of transition metals' compounds (d⁰ and d¹⁰ halides and oxides, metallocenes and two carbonyls), ωB97M-V is off by a mean of 0.22 eV (2.3%), which passes the limit of 5% that was set beforehand, as do its trends."], "members": [{"member": "FeCl", "note": "The methods disagree on the spin of FeCl: the quartet is lower in ωB97M-V, by up to 0.14 eV. The relaxed FeCl is taken as the sextet in every method.", "ωB97M-V": 7.96, "PBE0-D3(BJ)": 8.11, "r²SCAN-D4": 8.14, "B2GP-PLYP-D3(BJ)": 8.11, "CCSD(T)": 8.16}, {"member": "FeCl2", "ωB97M-V": 10.54, "PBE0-D3(BJ)": 10.18, "r²SCAN-D4": 9.76, "B2GP-PLYP-D3(BJ)": 10.43, "CCSD(T)": 10.26}, {"member": "FeCl3", "ωB97M-V": 11.49, "PBE0-D3(BJ)": 11.15, "r²SCAN-D4": 10.97, "B2GP-PLYP-D3(BJ)": 11.31, "CCSD(T)": 11.56}], "agreement": {"margin": 0.05, "all methods": {"on_each_member's_sign": {"agree": 3, "disagree": 0}, "on_each_pair's_order": {"agree": 3, "disagree": 0}}, "PBE0-D3(BJ) against ωB97M-V": {"on_each_member's_sign": {"agree": 3, "disagree": 0}, "on_each_pair's_order": {"agree": 3, "disagree": 0}, "mean_difference": -0.183, "mean_absolute_difference_as_percent_of_the_mean_size": 2.8, "mean_absolute_difference_in_changes_between_members_as_percent_of_their_mean_size": 14.4}, "r²SCAN-D4 against ωB97M-V": {"on_each_member's_sign": {"agree": 3, "disagree": 0}, "on_each_pair's_order": {"agree": 3, "disagree": 0}, "mean_difference": -0.373, "mean_absolute_difference_as_percent_of_the_mean_size": 4.9, "mean_absolute_difference_in_changes_between_members_as_percent_of_their_mean_size": 27.2}, "B2GP-PLYP-D3(BJ) against ωB97M-V": {"on_each_member's_sign": {"agree": 3, "disagree": 0}, "on_each_pair's_order": {"agree": 3, "disagree": 0}, "mean_difference": -0.0467, "mean_absolute_difference_as_percent_of_the_mean_size": 1.5, "mean_absolute_difference_in_changes_between_members_as_percent_of_their_mean_size": 9.3}, "CCSD(T) against ωB97M-V": {"on_each_member's_sign": {"agree": 3, "disagree": 0}, "on_each_pair's_order": {"agree": 3, "disagree": 0}, "mean_difference": -0.00333, "mean_absolute_difference_as_percent_of_the_mean_size": 1.8, "mean_absolute_difference_in_changes_between_members_as_percent_of_their_mean_size": 13.6}}}, {"quantity": "the adiabatic ionisation energy, in eV", "methods_and_checks": ["Single points in PySCF, in a triple-zeta basis with diffuse functions (quadruple zeta for CCSD(T)), on ωB97X-D3(BJ) structures, with a shared spin–orbit shift and, unless the value is vertical, zero-point energy. A member may never have been made. Each ion has the lowest form that any start reached. Other isomers weren't searched for, and may lie lower. The check that follows covers only the members that are marked as within it. On 23 measured adiabatic ionisation energies of transition metals' compounds (small oxides, carbonyls, Cp compounds and three monofluorides), ωB97M-V is off by a mean of 0.22 eV (2.9%), which passes the limit of 5% that was set beforehand, as do its trends."], "members": [{"member": "FeCl", "note": "The methods disagree on the spin of FeCl: the quartet is lower in ωB97M-V, by up to 0.14 eV. The relaxed FeCl is taken as the sextet in every method.", "ωB97M-V": 7.82, "PBE0-D3(BJ)": 7.97, "r²SCAN-D4": 7.98, "B2GP-PLYP-D3(BJ)": 7.99, "CCSD(T)": 8.01}, {"member": "FeCl2", "ωB97M-V": 10.37, "PBE0-D3(BJ)": 10.06, "r²SCAN-D4": 9.61, "B2GP-PLYP-D3(BJ)": 10.28, "CCSD(T)": 10.1}, {"member": "FeCl3", "note": "The methods disagree on the spin of FeCl3⁺: the septet is lower in B2GP-PLYP-D3(BJ), by up to 0.07 eV. The relaxed FeCl3⁺ is taken as the quintet in every method. In ωB97M-V, FeCl3⁺ is a mixture of spins (⟨S²⟩ is 6.83, against 6.00 for a pure quintet), and no energy is corrected for that.", "ωB97M-V": 11.18, "PBE0-D3(BJ)": 10.99, "r²SCAN-D4": 10.85, "B2GP-PLYP-D3(BJ)": 11.21, "CCSD(T)": 11.23}], "agreement": {"margin": 0.05, "all methods": {"on_each_member's_sign": {"agree": 3, "disagree": 0}, "on_each_pair's_order": {"agree": 3, "disagree": 0}}, "PBE0-D3(BJ) against ωB97M-V": {"on_each_member's_sign": {"agree": 3, "disagree": 0}, "on_each_pair's_order": {"agree": 3, "disagree": 0}, "mean_difference": -0.117, "mean_absolute_difference_as_percent_of_the_mean_size": 2.2, "mean_absolute_difference_in_changes_between_members_as_percent_of_their_mean_size": 13.7}, "r²SCAN-D4 against ωB97M-V": {"on_each_member's_sign": {"agree": 3, "disagree": 0}, "on_each_pair's_order": {"agree": 3, "disagree": 0}, "mean_difference": -0.31, "mean_absolute_difference_as_percent_of_the_mean_size": 4.3, "mean_absolute_difference_in_changes_between_members_as_percent_of_their_mean_size": 27.4}, "B2GP-PLYP-D3(BJ) against ωB97M-V": {"on_each_member's_sign": {"agree": 3, "disagree": 0}, "on_each_pair's_order": {"agree": 3, "disagree": 0}, "mean_difference": 0.0367, "mean_absolute_difference_as_percent_of_the_mean_size": 1.0, "mean_absolute_difference_in_changes_between_members_as_percent_of_their_mean_size": 7.7}, "CCSD(T) against ωB97M-V": {"on_each_member's_sign": {"agree": 3, "disagree": 0}, "on_each_pair's_order": {"agree": 3, "disagree": 0}, "mean_difference": -0.01, "mean_absolute_difference_as_percent_of_the_mean_size": 1.7, "mean_absolute_difference_in_changes_between_members_as_percent_of_their_mean_size": 13.7}}}, {"quantity": "the adiabatic electron affinity, in eV", "methods_and_checks": ["Single points in PySCF, in a triple-zeta basis with diffuse functions (quadruple zeta for CCSD(T)), on ωB97X-D3(BJ) structures, with a shared spin–orbit shift and, unless the value is vertical, zero-point energy. A member may never have been made. Each ion has the lowest form that any start reached. Other isomers weren't searched for, and may lie lower. The check that follows covers only the members that are marked as within it. On 36 measured adiabatic electron affinities of transition metals' compounds (mostly oxides and carbonyls, with only two halides), ωB97M-V is off by a mean of 0.20 eV (9.8%), which passes the limit of 12% that was set beforehand, as do its trends."], "members": [{"member": "FeCl", "note": "The methods disagree on the spin of FeCl: the quartet is lower in ωB97M-V, by up to 0.14 eV. The relaxed FeCl is taken as the sextet in every method.", "ωB97M-V": 1.76, "PBE0-D3(BJ)": 1.52, "r²SCAN-D4": 1.67, "B2GP-PLYP-D3(BJ)": 1.5, "CCSD(T)": 1.64}, {"member": "FeCl2", "note": "In the reference determinant of B2GP-PLYP-D3(BJ), FeCl2⁻ is a mixture of spins (⟨S²⟩ is 4.17, against 3.75 for a pure quartet), which makes B2GP-PLYP-D3(BJ) less sure.", "ωB97M-V": 2.13, "PBE0-D3(BJ)": 1.91, "r²SCAN-D4": 2.07, "B2GP-PLYP-D3(BJ)": 1.92, "CCSD(T)": 1.96}, {"member": "FeCl3", "ωB97M-V": 4.31, "PBE0-D3(BJ)": 3.97, "r²SCAN-D4": 3.59, "B2GP-PLYP-D3(BJ)": 4.24, "CCSD(T)": 4.02}], "agreement": {"margin": 0.05, "all methods": {"on_each_member's_sign": {"agree": 3, "disagree": 0}, "on_each_pair's_order": {"agree": 3, "disagree": 0}}, "PBE0-D3(BJ) against ωB97M-V": {"on_each_member's_sign": {"agree": 3, "disagree": 0}, "on_each_pair's_order": {"agree": 3, "disagree": 0}, "mean_difference": -0.267, "mean_absolute_difference_as_percent_of_the_mean_size": 9.8, "mean_absolute_difference_in_changes_between_members_as_percent_of_their_mean_size": 4.7}, "r²SCAN-D4 against ωB97M-V": {"on_each_member's_sign": {"agree": 3, "disagree": 0}, "on_each_pair's_order": {"agree": 3, "disagree": 0}, "mean_difference": -0.29, "mean_absolute_difference_as_percent_of_the_mean_size": 10.6, "mean_absolute_difference_in_changes_between_members_as_percent_of_their_mean_size": 25.9}, "B2GP-PLYP-D3(BJ) against ωB97M-V": {"on_each_member's_sign": {"agree": 3, "disagree": 0}, "on_each_pair's_order": {"agree": 3, "disagree": 0}, "mean_difference": -0.18, "mean_absolute_difference_as_percent_of_the_mean_size": 6.6, "mean_absolute_difference_in_changes_between_members_as_percent_of_their_mean_size": 7.5}, "CCSD(T) against ωB97M-V": {"on_each_member's_sign": {"agree": 3, "disagree": 0}, "on_each_pair's_order": {"agree": 3, "disagree": 0}, "mean_difference": -0.193, "mean_absolute_difference_as_percent_of_the_mean_size": 7.1, "mean_absolute_difference_in_changes_between_members_as_percent_of_their_mean_size": 6.7}}}, {"quantity": "the peak of the total cross section for ionisation by electrons, in Å²", "methods_and_checks": ["The binary-encounter-Bethe (BEB) model, on PySCF's Hartree–Fock orbitals with its threshold moved to DFT's ionisation energy, or on G₀W₀'s levels from ωB97X-D3(BJ). Both have core potentials beyond Ne. On 1 measured peak cross section of a transition metal's compound, BEB on Hartree–Fock's levels is off by 0.30 Å² (2.0%), but that is too few to judge."], "members": [{"member": "FeCl", "note": "The methods disagree on the spin of FeCl: the quartet is lower in ωB97M-V, by up to 0.14 eV. The relaxed FeCl is taken as the sextet in every method.", "BEB on Hartree–Fock's levels": 6.99, "BEB on G₀W₀'s levels": 7.49}, {"member": "FeCl2", "BEB on Hartree–Fock's levels": 9.21, "BEB on G₀W₀'s levels": 10.1}, {"member": "FeCl3", "BEB on Hartree–Fock's levels": 11.4, "BEB on G₀W₀'s levels": 13.0}], "agreement": {"BEB on G₀W₀'s levels against BEB on Hartree–Fock's levels": {"on_each_member's_sign": {"agree": 3, "disagree": 0}, "on_each_pair's_order": {"agree": 3, "disagree": 0}, "mean_difference": 0.997, "mean_absolute_difference_as_percent_of_the_mean_size": 10.8, "mean_absolute_difference_in_changes_between_members_as_percent_of_their_mean_size": 24.9}}}, {"quantity": "the mean static electronic polarisability, in Å³", "methods_and_checks": ["ωB97M-V without its VV10 term, in PySCF, with all electrons in x2c-TZVPPall and diffuse functions. The polarisability is the electronic part alone, from the dipole in small static fields. The check that follows covers only the members that are marked as within it. On 16 measured polarisabilities (of hydrides, halides, three metallocenes and OsO4), ωB97M-V is off by a mean of 0.31 Å³ (3.6%), which passes the limit of 6% that was set beforehand, as do its trends."], "members": [{"member": "FeCl", "note": "The methods disagree on the spin of FeCl: the quartet is lower in ωB97M-V, by up to 0.14 eV. The relaxed FeCl is taken as the sextet in every method.", "ωB97M-V": 8.48}, {"member": "FeCl2", "ωB97M-V": 8.04}, {"member": "FeCl3", "ωB97M-V": 11.7}]}]}